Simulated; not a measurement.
{"formula": "Pd2PtZn9", "space_group": "P-1", "property": "plasma frequency and Fermi velocity", "method": {"name": "r²SCAN", "program": "The DFT code and BoltzTraP2 26.3.1", "known_error": "In our tests on 28 metals, its plasma frequencies missed the measured ones by 13% in the median and were mostly too high, most of all in the magnets Fe and FeSn, at 1.7 and 2.6 times the measured."}, "notes": ["BoltzTraP2 interpolated the bands from 13574 irreducible k-points. The sums over the Fermi surface are at 300 K, without spin–orbit coupling. The plasma frequency is Drude's, unscreened. All electrons are taken to have one mean free path λ, which isn't calculated. Correlations that make electrons heavier are left out."], "values": {"plasma_frequency_eV": 5.51, "rms_fermi_velocity_1e5_m_per_s": 8.95, "resistivity_times_mean_free_path_1e-16_ohm_m2": 15.5, "lowest_plasma_frequency_eV": 4.95, "highest_plasma_frequency_eV": 6.22, "resistivity_times_mean_free_path_along_best_axis_1e-16_ohm_m2": 12.5, "resistivity_times_mean_free_path_along_worst_axis_1e-16_ohm_m2": 18.4}, "structure": {"cell": {"a": 4.684, "b": 5.165, "c": 7.242, "alpha": 103.71, "beta": 90.22, "gamma": 91.61}, "sites": [["Pd", "2i", 0.4433, 0.5892, 0.8188], ["Pt", "1a", 0, 0, 0], ["Zn", "1c", 0, 0.5, 0], ["Zn", "2i", 0.066, 0.3321, 0.3328], ["Zn", "2i", 0.083, 0.1636, 0.6641], ["Zn", "2i", 0.4129, 0.7477, 0.4955], ["Zn", "2i", 0.4649, 0.9041, 0.161]], "relaxed_in": "r²SCAN", "starting_structure": "a calculated one from the Alexandria database"}, "ground_state": {"method": "r²SCAN", "program": "dft", "energy_above_hull_meV_per_atom": 65, "magnetic_order": "none"}, "notes_on_the_results": {"notes": ["The plasma frequency is 6.22 eV at 7° from [110], 5.28 at 10° from [1−11] and 4.95 at 11° from [1−1−1], with a root mean square of 5.51. On their own k-mesh, these sums have 0.21 states per eV and atom at the Fermi level.", "The resistivity times λ is 12.5 × 10⁻¹⁶ Ω m² at 9° from [110], 16.9 at 8° from [1−11] and 18.4 at 12° from [1−1−1], with a harmonic mean of 15.5."]}, "run_times": {"this_property": ["r²SCAN single point with band energies, 21 runs (12 atoms, 280 k-points): from 18 s (bands at 320 k-points) to 1.8 min (bands at 1,509 k-points) on 16 vCPUs, summing to 15 min.", "BoltzTraP2, band interpolation and Boltzmann transport, 3 runs (12 atoms, 6 bands): from 8 s (617 irreducible k-points) to 20 s (1,730 irreducible k-points) on 4 vCPUs (AMD EPYC), summing to 39 s.", "BoltzTraP2, band interpolation and Boltzmann transport, 2 runs (12 atoms, 6 bands): 72 s (4,942 irreducible k-points) and 8.1 min (13,574 irreducible k-points) on 32 vCPUs.", "Together these used 9.1 vCPU-hours."]}}